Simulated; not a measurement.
{"film": "amorphous In–Ga–Zn oxide (In:Ga:Zn = 1:3:6)", "defect": "a proton", "series": "Protons in whole cells of amorphous In–Ga–Zn oxides, from film to film", "method": "Plane-wave PAW DFT in our DFT code, at the one k-point (¼, ¼, ¼) and at the film's own fixed lattice. r²SCAN found the structures, with the middle of a smooth cutoff at 330 eV in the searches and then at 540 eV. HSE06, DD-PBE0 and HISS are single points at those structures, at 510 eV. DD-PBE0 has 1/ε∞ = 0.288 of exact exchange, by the film's calculated ε∞, and HISS is a double range-separated hybrid. An even number of electrons was relaxed without spin, and then tested for a lower magnetic state in r²SCAN, but not in the hybrids. \"HSE06, relaxed\" has each structure converged again in HSE06. The search alone was at the k-point (½, ½, ½). A site is named by the metals about its O in the perfect film. The proton was relaxed from three starts on every O, and from more on the lower ones, with no anneal of the film. The hydride was relaxed in holes throughout the cell, and again about the lowest. A minimum or a hop wasn't kept if its atoms that move over 0.5 Å are 20 or more, and form a chain across the cell, and so join their own images. A glass can relax for good when it's disturbed. So at low or limiting minima the defect was undone and the film relaxed, and any gain of over 0.05 eV was added back there, and at each minimum that is nearer to that film than to the first. That test can miss a gain, so a low site may still owe some of its depth to one. It can also find a gain that a form hadn't taken, which puts that form too high. At −1, H was also searched throughout the cell as a hydroxyl beside two electrons that metals trap, mostly by drawing two metals together as the O between them made way. That search was at (¼, ¼, ¼), and passed over any form whose undoing left the glass itself lower. Each such form has its own correction for images. It had no hops, so how fast it arises is unknown. The table's energies are r²SCAN single points at 540 eV on the search's structures. An O's lowest minimum may also be one that the search for hops came upon, and the low sites were searched hardest. The cell's lowest were relaxed again at 540 eV. A linear fit of ours, of the hybrids' energies to interatomic distances, then picked any further minima of charge +1 that a hybrid might put under the lowest, and up to three of those were converged too. One was passed over if it lay in another relaxed film, or if its own or a neighbour's undoing showed a gain in r²SCAN, or by that fit one of over half its depth in a hybrid. No value is the fit's. A formation energy has the Fermi level at the same method's conduction edge, with the atoms at rest, counts O from ½O₂ and H from ½H₂, and has Kumagai and Oba's correction for a charge's images, as the mean over the cell's converged structures at that charge. The level is the Fermi level at which the lowest forms that were found at the two charges tie, wherever they lie in the cell. It's counted from that edge, so one in the gap is negative. Lengths, charges and harmonic wavenumbers are r²SCAN's. In, Ga and Zn count as bonded to O within 2.65, 2.35 and 2.5 Å, and to H within 2.45, 2.2 and 2.25. A bond to O is broken or made if it passes that by 0.15 Å on both sides.", "film's_making": "The film is modelled by 8 cubic, periodic and stoichiometric cells of 154 atoms, with no surface and no hydrogen of their own. A learned potential cooled each from a melt, at 10 K/ps from 1,900 to 700 K, at no pressure. r²SCAN relaxed the cells to zero pressure, though a cube keeps a shear stress of about 1 GPa, and aged them: it put a vacancy (neutral, and +2) or a proton at each O, or a hydride beside each metal atom, relaxed, undid that and relaxed again, and kept any form that was over 0.04 eV lower with no O–O or metal–metal bond. A wider search can still find lower ones. A sputtered or ALD film isn't made so, and its structure may differ.", "known_errors": "In six cells of different compositions, r²SCAN's search for the proton went on with more starts at every O and about 70% more hops, which lowered the lowest site in one, by 0.06 eV. An anneal by a learned potential, of 32 ps at up to 900 K, then led to a deeper site in two, by 0.12 and 0.18 eV (9 and 15% of the long-range barrier), or in all six, by up to 0.5, if changes that span the cell count. None of those cells was of lowered density. Some of a site's depth in a hybrid may be a gain of the film's that r²SCAN lacks. The remaining tests were of defects at single sites in such films. Forms in five compositions were relaxed again in cells eight times as large, in r²SCAN at the lower cutoff and with no new search. Some bare vacancies then gave their electrons to the band, and fell by 0.4 to 1.5 eV (30% of r²SCAN's gap or more), so the small cell can hold forms that a film wouldn't. They were all three neutral ones whose filled level lay within 0.3 eV of the conduction edge, three of 13 from there to 0.7, and seven of nine at +1 within 0.6, but none of 13 deeper forms. With electrons kept at the defect, 39 levels moved by 0.05 eV (root mean square; 4% of that gap), and 81 formation energies by 0.06, but 20 others, in which more than five atoms move over 0.5 Å, by 0.18 (15%). At the same structures, 16 r²SCAN levels differed in VASP by 0.04 eV, and 40 formation energies by 0.07 (root mean squares; 3 and 5% of the gap). From each method's conduction edge, 29 levels lay on average 0.57 eV higher in r²SCAN than in the RPA with G₀W₀'s edge, and 0.40 higher in HSE06 (19 and 14% of G₀W₀'s gap). DD-PBE0's and HISS's differed from the RPA's by 2 and 5% of it (root mean squares), though their gaps are 17% wider. Those tests were made before the hydroxyl was searched at −1. With about twice the starts its energy stayed within 0.05 eV at 17 of 24 sites, fell at six, by up to 0.3 eV (about 25% of r²SCAN's gap), and rose at one, by 0.4. A site then also starts from the whole cell's other minima, which lowered about one in eight, by a median of 0.3 eV and up to 1.2. Others may be missed by as much. In cells eight times as large, 20 forms with two electrons trapped beside one H were relaxed again too. Five of the nine whose filled level lay over r²SCAN's conduction edge or within 0.3 eV of it gave them to the band, but none of 11 deeper ones. With their electrons kept, their levels moved by 0.05 eV (root mean square; 3% of r²SCAN's gap). With the hydroxyl, 13 r²SCAN levels differed in VASP by 0.02 eV (2% of the gap), and 11 lay on average 0.57 eV over the RPA's, HSE06's 0.36 over, DD-PBE0's 0.04 under and HISS's 0.06 over (19, 12, 1 and 2% of G₀W₀'s gap). The correction for images puts its whole charge at the H, which by a model of two point charges lowers its level by about 0.02 eV.", "lab_check": "We found no measured thermodynamic level or formation energy of this defect in an amorphous film, so those and their trends with composition are unchecked. r²SCAN and HSE06 make H a shallow donor in crystalline ZnO, In₂O₃ and β-Ga₂O₃, as H or muonium is observed to be, while DD-PBE0 and HISS put its (+1/−1) level 0.3 eV under β-Ga₂O₃'s conduction edge. In dense amorphous InGaZnO₄ each method makes the lowest H⁺ stabler than the lowest H⁻ up to the conduction edge, in all eight cells, and in HSE06 no neutral atom was stable at any of 58 sites, as measured carriers and muons imply. A hydroxyl beside two trapped electrons, which was searched after that check, is stabler than the cell's lowest H⁺ at the edge in one of them in DD-PBE0 and HISS, and in none in r²SCAN or HSE06. With no bar set, H⁻'s filled level there (at the 50 or so sites where it stood out from the valence band) was on average 27% shallower in HSE06 than a measured state that grows with H but may be OH's, and 3 to 6% deeper in HISS and DD-PBE0. Five of hydrogen's harmonic wavenumbers in crystalline ZnO and In₂O₃ were 5.3% from measured ones in r²SCAN (root mean square, with the stretches' anharmonicity taken out), which just misses our bar of 5%. HSE06's gap of amorphous InGaZnO₄ is 21% under measured ones, and DD-PBE0's and HISS's are 8 to 9% over.", "cell": {"name": "cell 7", "atoms": "In7 Ga21 Zn42 O84", "side_Å": 12.59, "film's_density_g/cm³": 5.44, "defects_per_cm³": "5e+20"}, "table_in_r²SCAN": {"columns": "the O and its metals; and at its lowest minimum, H's distances to that O and to the next in Å, the furthest move of an atom of the film in Å, and the energy. Energies are in eV, over the table's lowest.", "rows": ["70 GaZn3 0.979 1.99 1.5 0.81", "71 GaZn2 0.983 1.80 1.0 0.69", "72 InGaZn 0.999 1.84 0.4 0.51", "73 Zn4 0.983 2.02 2.2 0.46", "74 In3Zn 0.989 1.79 0.8 0.54", "75 InGaZn 0.970 2.28 0.3 0.87", "76 Ga2Zn 0.976 2.16 0.8 0.76", "77 Ga2Zn2 1.077 1.36 0.9 0.42", "78 Zn5 0.979 1.86 0.6 0.39", "79 GaZn3 0.973 2.08 0.9 0.55", "80 GaZn3 0.985 1.82 0.4 0.62", "81 GaZn2 0.980 2.15 0.2 0.70", "82 Zn3 0.999 1.65 0.7 0.44", "83 GaZn2 0.992 1.64 1.4 0.32", "84 Ga2Zn 0.988 2.09 0.6 0.81", "85 GaZn3 0.997 1.64 1.6 0.56", "86 InGaZn2 0.986 1.97 1.0 0.61", "87 InZn2 0.993 1.68 1.6 0.31", "88 In3Zn 1.014 1.64 0.4 0.30", "89 InGaZn2 0.979 2.08 0.5 0.91", "90 Ga2Zn 0.998 1.82 0.5 0.85", "91 Zn4 0.970 2.36 0.8 0.50", "92 Zn4 0.995 1.73 1.1 0.35", "93 Ga2Zn 1.006 1.66 1.0 0.83", "94 Ga2Zn 0.986 1.84 1.0 0.50", "95 InZn2 0.971 2.50 0.3 0.19", "96 Ga2Zn 0.975 2.63 0.3 1.44", "97 In2Zn 0.966 2.62 0.2 0.03", "98 InGaZn 0.974 2.28 0.5 0.54", "99 GaZn2 1.003 1.67 0.3 0.86", "100 InZn3 0.972 2.50 0.6 1.33", "101 InZn3 1.012 1.61 0.8 0.50", "102 GaZn3 0.971 1.86 0.8 1.33", "103 InGa2 0.994 1.66 0.9 0.41", "104 GaZn3 0.978 1.97 0.6 0.58", "105 InGaZn 0.991 1.84 0.4 0.63", "106 InGaZn 0.982 1.76 0.9 0.10", "107 Ga3 0.989 1.71 0.6 1.34", "108 GaZn2 0.995 1.86 0.9 0.82", "109 GaZn2 1.042 1.55 1.1 0.43", "110 InGaZn 0.987 1.80 1.4 0.42", "111 Ga2Zn 0.976 2.03 0.8 0.84", "112 GaZn3 0.996 1.65 0.9 0.00", "113 InGaZn2 0.988 1.80 0.8 0.27", "114 Ga2Zn 0.994 1.73 0.9 0.91", "115 Ga3 0.982 2.30 0.3 1.35", "117 GaZn3 1.007 1.66 1.2 0.88", "118 GaZn3 0.976 2.41 1.1 1.31", "119 Zn4 0.971 2.82 0.8 1.01", "120 Zn3 0.988 1.88 0.7 0.22", "121 Zn4 1.036 1.56 1.0 0.36", "122 GaZn2 0.996 1.74 0.2 0.57", "123 Zn4 0.971 2.50 1.5 0.21", "124 GaZn2 0.976 2.60 0.3 0.63", "125 Ga2Zn 0.980 2.17 0.2 0.80", "126 GaZn2 1.005 1.64 1.9 0.18", "127 Ga2Zn 0.990 1.75 1.5 0.63", "128 InGaZn 0.971 2.60 0.5 0.28", "129 InZn3 0.972 1.84 0.5 0.95", "130 InGaZn2 0.998 1.77 0.6 1.52", "131 InGaZn 0.967 3.02 0.2 0.54", "132 Ga2Zn 1.048 1.50 0.3 1.01", "133 InZn3 0.971 2.19 1.7 1.01", "134 InGaZn 0.977 2.54 0.4 0.97", "135 GaZn3 0.973 2.29 0.7 1.04", "136 GaZn3 0.972 2.54 1.1 1.25", "137 Zn4 0.971 2.39 1.2 1.19", "138 Ga2Zn 0.996 1.85 0.7 0.69", "139 GaZn3 1.025 1.51 0.8 0.92", "140 Ga3 0.976 2.13 1.1 0.81", "141 GaZn3 0.996 1.73 1.0 0.15", "142 GaZn3 0.994 1.88 0.9 1.01", "143 Ga2Zn 1.031 1.53 0.8 0.60", "144 InGaZn 1.033 1.67 0.8 0.91", "145 GaZn2 0.988 1.87 0.7 0.52", "146 GaZn2 1.013 1.60 0.5 0.65", "147 GaZn2 0.973 2.55 0.4 0.79", "148 InGaZn 0.980 2.17 0.5 0.41", "149 InZn2 0.972 2.42 0.5 0.59", "150 InGaZn 0.979 2.29 0.3 0.66", "151 InGaZn2 0.998 1.67 0.7 1.06", "152 InZn3 1.005 1.59 0.6 0.87", "153 GaZn3 0.969 2.30 0.9 0.60"], "mean_eV": 0.68, "standard_deviation_eV": 0.34, "mean_by_metals_eV": {"InZn2": "0.36 at 3 sites", "InGaZn": "0.57 at 12 sites", "Zn4": "0.58 at 7 sites", "GaZn2": "0.60 at 12 sites", "GaZn3": "0.77 at 15 sites", "Ga2Zn": "0.82 at 13 sites", "InGaZn2": "0.88 at 5 sites", "InZn3": "0.93 at 5 sites", "Ga3": "1.17 at 3 sites"}}, "O_on_which_no_minimum_was_kept": {"Ga2Zn": 1}, "cell's_gap_eV": {"r²SCAN": 1.67, "HSE06": 2.87, "DD-PBE0": 3.94, "HISS": 3.77, "HSE06, relaxed": 2.91}, "lowest_at_charge_+1": [{"site": "O 112 (GaZn3)", "its_metals_in_the_perfect_film_(and_how_many_O_each_has)": "Zn at 1.92 Å (4 O), Ga at 1.94 Å (5 O), Zn at 1.96 Å (4 O), Zn at 2.09 Å (4 O)", "hydrogen_is": "a hydroxyl", "hydrogen": [{"nearest_O_Å": 0.996, "next_O_Å": 1.65, "between_those_O_Å": 2.64, "nearest_O's_metals": "Zn at 2.01 Å (4 O), Zn at 2.01 Å (4 O), Ga at 2.03 Å (5 O)", "Bader_charge_e": 0.62}], "H's_wavenumbers_cm⁻¹": [3087, 1194, 1043], "film's_change": {"furthest_move": "Zn by 0.94 Å", "move_over_0.5_Å": "1 Zn and 1 O", "bonds_broken": "1 Zn–O", "bonds_made": "1 Zn–O"}, "atoms_within_3.5_Å_xyz": "H 0.00 0.00 0.00; O -0.77 -0.37 0.52; O 1.31 0.41 -0.91; Zn -1.38 -1.64 -0.91; Zn 0.12 -0.48 2.32; O -0.88 2.25 0.10; Ga -2.25 0.97 0.18; Zn 0.45 2.25 -1.32; Ga 2.68 0.06 0.34; O 1.91 0.30 1.98; Ga 1.41 -0.61 -2.44; O -2.62 -0.16 -1.25; O -0.02 -1.78 -2.34; Zn 0.03 2.46 1.83; O 0.12 -2.44 2.10; O -0.52 1.23 3.23", "formation_energy_eV": {"r²SCAN": -0.81, "HSE06": -0.56, "DD-PBE0": -0.12, "HISS": -0.23, "HSE06, relaxed": -0.54}}, {"site": "O 97 (In2Zn)", "its_metals_in_the_perfect_film_(and_how_many_O_each_has)": "Zn at 1.95 Å (4 O), In at 2.11 Å (6 O), In at 2.13 Å (5 O)", "hydrogen_is": "a hydroxyl", "hydrogen": [{"nearest_O_Å": 0.966, "next_O_Å": 2.62, "between_those_O_Å": 3.57, "nearest_O's_metals": "Zn at 2.08 Å (4 O), In at 2.22 Å (6 O), In at 2.35 Å (6 O)", "Bader_charge_e": 0.56}], "H's_wavenumbers_cm⁻¹": [3732, 728, 618], "film's_change": {"furthest_move": "In by 0.24 Å"}, "atoms_within_3.5_Å_xyz": "H 0.00 0.00 0.00; O 0.54 0.01 -0.80; O -1.75 -0.52 1.88; In 1.64 -1.90 -1.06; Zn 1.73 1.61 -1.38; Zn -0.87 -2.25 1.39; In -0.85 -0.14 -2.68; O 0.17 -2.94 -0.06; Zn -0.18 0.11 2.94; O -2.08 -1.43 -1.61; Zn -0.51 2.99 -0.31; O -0.69 2.08 -2.16; Zn -2.79 1.04 1.21; O 1.35 3.00 0.02; O 2.81 -1.53 0.93; Zn 2.26 2.03 1.39; O 1.49 1.13 2.85; O 0.25 -2.07 -2.76; O 0.44 -1.86 2.89", "formation_energy_eV": {"r²SCAN": -0.78, "HSE06": -0.51, "DD-PBE0": -0.08, "HISS": -0.23, "HSE06, relaxed": -0.49}}], "lowest_H⁻_at_charge_−1,_from_156_starts": [{"hydrogen_is": "H on metal", "hydrogen": [{"nearest_O_Å": 2.502, "its_metals": "Zn at 1.63 Å (3 O), Zn at 1.72 Å (3 O)", "Bader_charge_e": -0.43}], "H's_wavenumbers_cm⁻¹": [1616, 1071, 563], "film's_change": {"furthest_move": "O by 0.72 Å", "move_over_0.5_Å": "1 O and 2 Zn", "bonds_broken": "2 Zn–O", "bonds_made": "1 In–O"}, "atoms_within_3.5_Å_xyz": "H 0.00 0.00 0.00; Zn 0.95 -0.47 1.23; Zn 0.58 1.36 -0.87; O 0.98 0.09 -2.30; O -2.40 -0.14 1.03; Zn -2.08 1.79 0.65; O -1.05 2.37 -1.12; O 1.99 1.04 1.74; Zn 1.92 -1.52 -1.44; Ga -2.59 -1.16 -0.49; O -0.05 -0.82 2.80; O 2.35 -1.71 0.54; O -2.31 -0.19 -2.00; Zn -0.73 -0.19 -3.15; Zn 0.94 2.71 1.61; O -1.79 -2.76 -0.25; Ga -1.86 -0.78 2.64; O 1.91 2.76 -0.24; O -0.93 2.63 1.94", "formation_energy_eV": {"r²SCAN": 0.35, "HSE06": 0.14, "DD-PBE0": -0.34, "HISS": -0.29, "HSE06, relaxed": 0.13}}, {"hydrogen_is": "H on metal", "hydrogen": [{"nearest_O_Å": 2.493, "its_metals": "Zn at 1.63 Å (3 O), Zn at 1.72 Å (3 O)", "Bader_charge_e": -0.43}], "H's_wavenumbers_cm⁻¹": [1608, 1086, 569], "film's_change": {"furthest_move": "Zn by 0.81 Å", "move_over_0.5_Å": "3 Zn and 1 O", "bonds_broken": "3 Zn–O", "bonds_made": "1 In–O and 1 Zn–O"}, "atoms_within_3.5_Å_xyz": "H 0.00 0.00 0.00; Zn 0.95 -0.48 1.23; Zn 0.61 1.37 -0.85; O 1.02 0.09 -2.27; O -2.39 -0.17 0.97; O -1.05 2.32 -1.15; Zn -2.08 1.77 0.65; O 2.01 1.01 1.74; Zn 1.94 -1.54 -1.43; O -0.08 -0.83 2.79; Ga -2.64 -1.19 -0.54; O 2.34 -1.73 0.54; O -2.40 -0.25 -2.12; Zn -0.63 -0.15 -3.18; Zn 0.95 2.69 1.63; Ga -1.88 -0.82 2.61; O -1.83 -2.79 -0.32; O -0.92 2.61 1.92; O 1.92 2.76 -0.23", "formation_energy_eV": {"r²SCAN": 0.58, "HSE06": 0.44, "DD-PBE0": -0.01, "HISS": 0.14, "HSE06, relaxed": 0.13}, "notes": ["Converging it again in HSE06 moved an atom by 0.8 Å, to another structure, whose energy is the one given."]}], "level_(+1/−1)_with_H⁻_alone_at_−1,_from_the_conduction_edge_eV": {"r²SCAN": 0.58, "HSE06": 0.35, "DD-PBE0": -0.11, "HISS": -0.03, "HSE06, relaxed": 0.34}, "methods_agree_on_its_sign": false, "lowest_hydroxyls_beside_two_trapped_electrons_at_charge_−1,_from_390_starts": [{"hydrogen_is": "a hydroxyl", "hydrogen": [{"nearest_O_Å": 0.989, "next_O_Å": 1.68, "between_those_O_Å": 2.64, "nearest_O's_metals": "Zn at 1.94 Å (5 O), In at 2.19 Å (4 O), Ga at 2.32 Å (5 O)", "Bader_charge_e": 0.62}], "trapped_electrons": {"of_the_highest_filled_level": "In with 4 O has 24% (and gains 0.67 e), Zn with 3 O has 21% (and gains 0.43 e)", "closest_of_those_metals": "In–Zn at 2.59 Å, against 3.21 in the perfect film"}, "H's_wavenumbers_cm⁻¹": [3205, 1110, 968], "film's_change": {"furthest_move": "O by 2.21 Å", "move_over_0.5_Å": "4 O, 2 Zn and 1 In", "bonds_broken": "4 Zn–O", "bonds_made": "2 Zn–O"}, "atoms_within_3.5_Å_xyz": "H 0.00 0.00 0.00; O 0.58 0.33 -0.73; O -1.33 -0.40 0.94; Zn -0.75 -1.81 -1.33; O 0.72 -2.33 -0.20; Zn 2.16 -0.80 -0.86; Ga -2.11 1.26 0.91; In 1.10 2.41 -0.30; O -1.74 -0.32 -2.14; O -0.87 2.58 0.62; Ga -0.27 0.63 -2.87; Ga -1.26 -1.46 2.40; Zn 1.52 -2.27 1.54; O 2.85 -0.75 1.10; O 0.50 2.23 -2.43; O 0.55 -1.06 -3.24", "formation_energy_eV": {"r²SCAN": 0.13, "HSE06": -0.08, "DD-PBE0": -0.51, "HISS": -0.29, "HSE06, relaxed": -0.1}, "notes": ["The film doesn't go back once this form is undone, but in r²SCAN stays 1.16 eV over where it began, which could hide a gain of its own."]}, {"hydrogen_is": "a hydroxyl", "hydrogen": [{"nearest_O_Å": 0.973, "next_O_Å": 2.1, "between_those_O_Å": 2.97, "nearest_O's_metals": "Zn at 1.97 Å (4 O), Zn at 2.10 Å (3 O), Zn at 2.12 Å (4 O)", "Bader_charge_e": 0.61}], "trapped_electrons": {"of_the_highest_filled_level": "Zn with 3 O has 18% (and gains 0.50 e), Zn with 3 O has 16% (and gains 0.38 e), Zn with 4 O has 9% (and gains 0.18 e)", "closest_of_those_metals": "Zn–Zn at 2.42 Å, against 2.77 in the perfect film"}, "H's_wavenumbers_cm⁻¹": [3585, 816, 603], "film's_change": {"furthest_move": "O by 1.92 Å", "move_over_0.5_Å": "2 O and 3 Zn", "bonds_broken": "4 Zn–O", "bonds_made": "1 In–O and 2 Zn–O"}, "atoms_within_3.5_Å_xyz": "H 0.00 0.00 0.00; O 0.28 -0.11 -0.93; O 0.44 -0.34 2.03; Zn 0.59 1.37 -2.18; Zn 1.43 -1.83 -1.37; Zn -0.60 -1.05 -2.59; Ga 1.18 -2.05 1.85; O 0.91 -2.87 0.20; O 2.39 2.02 0.49; In 2.30 0.75 2.07; O -2.48 2.01 0.56; O -0.07 3.00 -1.25; O 3.17 -0.69 -1.16; O -2.43 -1.39 -2.04", "formation_energy_eV": {"r²SCAN": 0.21, "HSE06": -0.02, "DD-PBE0": -0.45, "HISS": -0.3, "HSE06, relaxed": -0.05}, "notes": ["Here, in r²SCAN, the highest filled level lies over the conduction edge or within 0.3 eV of it, so in a larger cell the band may take its electrons."]}], "that_level_with_the_lower_of_H⁻_and_a_hydroxyl_beside_two_trapped_electrons_eV": {"r²SCAN": 0.47, "HSE06": 0.24, "DD-PBE0": -0.2, "HISS": -0.04, "HSE06, relaxed": 0.22}, "methods_agree_on_that_one's_sign": false, "notes": ["The defect was undone at 54 minima of charge +1, and the film gained under 0.05 eV at each.", "At 540 eV, 1 of the search's low minima became the same structure as another, which is counted once."], "run_times": ["rough r²SCAN relaxations of a search, in our DFT code, 50 runs (154 to 155 atoms): 41 to 490 s each on 8 vCPUs (AMD EPYC, Intel Xeon).", "r²SCAN single points at the search's sites, with the search for lower states, in our DFT code, 4 runs (155 atoms): 64 to 104 s each on one H200.", "rough r²SCAN relaxations of a search, in our DFT code, 20 runs (155 atoms): 23 to 74 s each on one H200.", "r²SCAN relaxation and single point, in our DFT code, 10 runs (154 to 155 atoms): 13 to 25 s each on one H200.", "single points in HSE06, DD-PBE0, HISS, with the search for lower states, in our DFT code, 20 runs (154 to 155 atoms): 34 to 68 s each on one H200.", "HSE06 relaxation and single point, in our DFT code, 10 runs (154 to 155 atoms): 21 to 29 s each on one H200.", "single points in r²SCAN, HSE06, DD-PBE0, HISS, with the search for lower states, in our DFT code (154 atoms): 91 s on one H200.", "single points in HSE06, with the search for lower states, in our DFT code (154 atoms): 38 s on one H200.", "the whole cell's rough r²SCAN force constants, by finite differences, in our DFT code, 17 runs (155 atoms): 99 to 164 s each on one H200.", "r²SCAN saddle search and single point, in our DFT code, 10 runs (155 atoms): 12 to 25 s each on one H200.", "HSE06 saddle search and single point, in our DFT code, 10 runs (155 atoms): 23 to 47 s each on one H200.", "the molecule H₂ in each method, in our DFT code (2 atoms): 46 s on one H200.", "r²SCAN saddle search and single point, in our DFT code, 8 runs (155 atoms): 155 to 430 s each on 8 vCPUs (AMD EPYC, Intel Xeon).", "single points in HSE06, DD-PBE0, HISS, with the search for lower states, in our DFT code, 10 runs (155 atoms): 39 to 61 s each on one H100.", "HSE06 saddle search and single point, in our DFT code, 8 runs (155 atoms): 25 to 43 s each on one H100.", "the whole cell's rough r²SCAN force constants, by finite differences, in our DFT code, 8 runs (155 atoms): 109 to 130 s each on one H100.", "r²SCAN force constants by finite differences, in our DFT code, 9 runs (155 atoms): 12 to 21 s each on one H200.", "rough r²SCAN relaxations of a search, in our DFT code, 103 runs (154 to 155 atoms): 130 to 2,473 s each on 4 vCPUs (AMD EPYC, Intel Xeon).", "r²SCAN relaxation and single point, in our DFT code, 3 runs (154 to 155 atoms): 298 to 368 s each on 8 vCPUs (Intel Xeon).", "HSE06 relaxation and single point, in our DFT code, 2 runs (155 atoms): 22 to 29 s each on one H100.", "r²SCAN force constants by finite differences, in our DFT code, 2 runs (155 atoms): 622 to 632 s each on 8 vCPUs (Intel Xeon)."]}